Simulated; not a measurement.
{"material": "TiAl₂ on BAs(001)", "family": "metallic compounds on III–V and II–VI semiconductors", "design": {"semiconductor": "BAs", "face": "(001)", "contact": "TiAl2"}, "name": "TiAl₂ on BAs(001)", "semiconductor": "BAs", "semiconductor_face": "(001)", "contact": "TiAl2", "contact_structure": "relaxed from COD 1528043", "contact_space_group": "Cmmm", "spin": "none, so any magnetic order is left out", "terminating_element": null, "segregated_element": null, "method": "Periodic cells of alternating semiconductor and contact, each with two interfaces and its own orientation of the contact, which takes the strain. The learned potential PET-MAD chose each cell's endings and arrangement. Our DFT code then relaxed all but the semiconductor's middle in r²SCAN (PAW, 480 eV). A barrier joins r²SCAN's Fermi level to the bulk's HSE06 band edges through the electrostatic potential in that middle, with spin–orbit coupling in the valence edge. It and the interface energy are means of the cell's two interfaces. The interface energy is against the bulk semiconductor and the strained contact, whose strain energy is the learned potential's, at the chemical potentials given, which are in the middle of any range that is left free, and against the pure element for any added atoms. That with no reservoir has each cell at the potentials that favour it least, of those that the two crystals allow. A relaxation has settled once its forces are under 0.12 eV/Å and the next step promises under 0.03 eV, or once they are under 0.35 eV/Å and two steps have gained under 0.03 eV.", "check_against_measurements": {"summary": "This method failed its comparison with measurements on such contacts. Against 47 published barriers of cleanly laid contacts on III–V crystals, nearly all pure metals and two on an antimony-covered face, it was 0.30 eV off (root mean square), and 0.19 eV too low on average. The difference between two contacts on one crystal was 0.22 eV off, which is worse than the 0.17 eV of predicting none, though the difference between two semiconductors under one metal did beat that. These compounds, the ordered alloys and interface energies are unchecked. So these values are this method's, and aren't known to be a real contact's.", "properties": {}}, "notes": ["with one cell, the barrier is that of the arrangement found, and another search could give a different one", "arsenic's chemical potential is against its layers as r²SCAN relaxed them, which lie much further apart than in grey arsenic", "every interface is clean and at 0 K; the search lets the outer 3 to 4 Å of each crystal mix, which for a reactive metal can take up most or all of the contact, as that may be only 11 Å thick", "the search is short and can miss the lowest arrangement, and the barriers have no image lowering or band bending", "the k-mesh is shifted to leave out the zone's centre, so states at a band's very edge aren't sampled; a negative barrier means that the Fermi level lies in the band, and its size is rough", "VASP supplied the band edges' small steps from the k-mesh to the true extrema, and the spin–orbit shift"], "caution": "Some of these results are doubtful; see the notes after them.", "electron_barrier_eV": 0.88, "hole_barrier_eV": 0.89, "hse06_band_gap_eV": 1.76, "interface_energy_J_per_m2": 1.18, "interface_energy_with_no_reservoir_J_per_m2": 2.04, "values_are": "means over the cells", "cells_without_a_result": 0, "barrier_standard_error_eV": 0.14, "barrier_standard_error_is": "from the 0.14 eV by which such a contact's cells usually scatter", "chemical_potentials_against_the_elements_eV": {"B": -0.1, "As": -0.1, "Ti": -0.71, "Al": -0.36}, "cells": [{"contact_face": "(010)", "contact_strains_percent": [-3.3, -5.2], "area_angstrom2": 57.3, "formula": "Al40As45B40Ti28", "electron_barrier_eV": 0.88, "hole_barrier_eV": 0.89, "interface_energy_J_per_m2": 1.18, "k_mesh": [4, 4, 1], "largest_force_eV_per_angstrom": 0.109, "relaxation_settled": true, "thickest_mixed_layer_angstrom": 0.2, "contact_atoms": 68, "contact_atoms_over_3.6_angstrom_from_the_semiconductors": 48, "structure_from_the_learned_potential": {"lattice_angstrom": [[3.384, 6.769, 0.0], [-6.769, 3.384, 0.0], [0.123, 4.008, 38.601]], "species": ["Ti", "Ti", "Ti", "Al", "Al", "Al", "Ti", "Al", "Al", "Al", "Ti", "Al", "Al", "Ti", "Ti", "Ti", "As", "Ti", "Ti", "As", "As", "As", "As", "B", "B", "B", "B", "B", "As", "As", "As", "As", "As", "B", "B", "B", "B", "B", "As", "As", "As", "As", "As", "B", "B", "B", "B", "B", "As", "As", "As", "As", "As", "B", "B", "B", "B", "B", "As", "As", "As", "As", "As", "B", "B", "B", "B", "B", "As", "As", "As", "As", "As", "B", "B", "B", "B", "B", "As", "As", "As", "As", "As", "B", "B", "B", "B", "B", "As", "As", "As", "As", "As", "B", "B", "B", "B", "B", "As", "As", "As", "As", "Ti", "Ti", "As", "Ti", "Ti", "Ti", "Ti", "Al", "Al", "Al", "Al", "Al", "Al", "Al", "Al", "Ti", "Ti", "Ti", "Ti", "Al", "Al", "Al", "Al", "Al", "Al", "Al", "Al", "Ti", "Ti", "Ti", "Ti", "Al", "Al", "Al", "Al", "Al", "Al", "Al", "Al", "Ti", "Ti", "Ti", "Ti", "Al", "Al", "Al", "Al", "Al", "Al", "Al", "Al"], "cartesian_positions_angstrom": [[-3.427, 6.894, -13.713], [-5.127, 3.502, -13.703], [-0.061, 5.206, -13.64], [0.752, 2.66, -13.481], [-2.566, 4.341, -13.477], [2.471, 6.077, -13.463], [-1.763, 1.821, -13.564], [-0.885, 7.741, -13.448], [1.66, 4.351, -11.706], [-1.771, 6.081, -11.608], [-4.288, 5.201, -11.543], [-0.056, 0.939, -11.516], [-3.447, 2.655, -11.514], [-2.643, 8.586, -11.42], [0.683, 6.864, -11.146], [-0.77, 3.575, -11.108], [-2.782, 4.741, -9.519], [-5.075, 3.564, -9.312], [-4.889, 6.574, -9.29], [0.139, 5.232, -9.133], [-0.268, 1.79, -9.043], [0.003, 8.346, -8.995], [-3.266, 8.41, -8.951], [-1.547, 5.094, -7.884], [1.749, 5.095, -7.823], [-1.637, 8.423, -7.745], [-5.254, 5.083, -7.732], [-1.784, 1.705, -7.709], [-1.684, 3.426, -6.613], [-1.688, 6.736, -6.601], [1.69, 6.763, -6.574], [1.686, 3.39, -6.553], [-5.075, 3.386, -6.542], [-0.003, 6.747, -5.388], [-3.362, 3.43, -5.388], [-3.37, 6.755, -5.388], [-6.785, 3.372, -5.373], [-0.024, 3.395, -5.38], [-3.383, 1.696, -4.207], [-3.381, 5.085, -4.174], [-3.384, 8.454, -4.185], [-0.0, 1.693, -4.19], [-0.003, 5.079, -4.178], [1.692, 5.077, -2.992], [-1.692, 1.692, -2.992], [-1.692, 5.077, -2.992], [-1.692, 8.461, -2.992], [-5.077, 5.077, -2.992], [1.692, 6.769, -1.795], [-1.692, 3.384, -1.795], [-1.692, 6.769, -1.795], [-5.077, 3.384, -1.795], [1.692, 3.384, -1.795], [-3.384, 6.769, -0.598], [-6.769, 3.384, -0.598], [0.0, 3.384, -0.598], [0.0, 6.769, -0.598], [-3.384, 3.384, -0.598], [-3.384, 8.461, 0.598], [0.0, 1.692, 0.598], [0.0, 5.077, 0.598], [-3.384, 1.692, 0.598], [-3.384, 5.077, 0.598], [-1.692, 5.077, 1.795], [-1.692, 8.461, 1.795], [-5.077, 5.077, 1.795], [1.692, 5.077, 1.795], [-1.692, 1.692, 1.795], [-1.692, 6.769, 2.992], [-5.077, 3.384, 2.992], [-5.077, 6.769, 2.992], [1.692, 6.769, 2.992], [-1.692, 3.384, 2.992], [-0.001, 3.386, 4.187], [-0.001, 6.766, 4.185], [-3.388, 3.387, 4.188], [-3.386, 6.766, 4.181], [-3.381, 10.149, 4.19], [-0.003, 5.078, 5.387], [-3.387, 1.691, 5.376], [-3.388, 5.086, 5.382], [-3.385, 8.447, 5.38], [0.008, 1.694, 5.381], [-1.688, 1.677, 6.561], [1.693, 5.069, 6.573], [-1.688, 8.418, 6.578], [-1.712, 5.096, 6.585], [-5.071, 5.101, 6.593], [-5.086, 3.37, 7.726], [-1.694, 3.386, 7.736], [1.678, 6.766, 7.747], [-5.061, 6.796, 7.812], [-1.685, 6.752, 7.826], [-3.393, 3.185, 8.906], [-0.056, 0.035, 8.943], [0.036, 6.682, 8.99], [0.021, 3.436, 9.018], [-3.369, 6.911, 9.005], [-0.031, 1.694, 10.156], [-0.023, 8.285, 10.238], [-3.494, 8.569, 10.23], [0.12, 5.116, 10.335], [-4.907, 3.514, 10.481], [-1.816, 3.452, 10.472], [-3.383, 5.596, 10.57], [1.774, 4.209, 12.26], [-1.588, 5.724, 12.455], [0.014, 0.817, 12.612], [-3.279, 2.402, 12.661], [-2.434, 8.426, 12.709], [0.916, 6.672, 12.822], [-4.216, 4.912, 12.866], [-0.793, 3.29, 12.947], [-3.332, 6.696, 14.578], [0.082, 4.994, 14.661], [-5.026, 3.275, 14.746], [-1.637, 1.587, 14.743], [2.623, 5.82, 14.868], [-0.804, 7.516, 14.87], [0.918, 2.431, 14.901], [-2.494, 4.166, 14.931], [0.057, 0.748, 16.838], [-3.322, 2.439, 16.84], [1.758, 4.139, 16.805], [-1.629, 5.835, 16.821], [-4.171, 4.99, 16.838], [-0.783, 3.293, 16.833], [-2.479, 8.365, 16.825], [0.908, 6.674, 16.823], [0.912, 2.448, 18.759], [-2.473, 4.139, 18.762], [2.6, 5.822, 18.759], [-0.785, 7.516, 18.76], [-5.016, 3.29, 18.954], [-1.629, 1.596, 18.955], [-3.322, 6.675, 18.955], [0.063, 4.983, 18.949], [-4.165, 4.981, 20.875], [-0.786, 3.292, 20.876], [-2.473, 8.365, 20.877], [0.906, 6.675, 20.876], [0.063, 0.751, 21.072], [-3.321, 2.444, 21.071], [1.755, 4.136, 21.064], [-1.629, 5.827, 21.068], [2.6, 5.822, 22.989], [-0.784, 7.511, 23.02], [0.913, 2.448, 22.99], [-2.471, 4.14, 23.024], [-5.002, 3.286, 22.996], [-1.637, 1.603, 23.0], [-3.31, 6.666, 23.005], [0.052, 4.987, 23.01]]}, "structure_relaxed_in_r2scan": {"lattice_angstrom": [[3.384, 6.769, 0.0], [-6.769, 3.384, 0.0], [0.108, 4.023, 38.645]], "species": ["Ti", "Ti", "Ti", "Al", "Al", "Al", "Ti", "Al", "Al", "Al", "Ti", "Al", "Al", "Ti", "Ti", "Ti", "As", "Ti", "Ti", "As", "As", "As", "As", "B", "B", "B", "B", "B", "As", "As", "As", "As", "As", "B", "B", "B", "B", "B", "As", "As", "As", "As", "As", "B", "B", "B", "B", "B", "As", "As", "As", "As", "As", "B", "B", "B", "B", "B", "As", "As", "As", "As", "As", "B", "B", "B", "B", "B", "As", "As", "As", "As", "As", "B", "B", "B", "B", "B", "As", "As", "As", "As", "As", "B", "B", "B", "B", "B", "As", "As", "As", "As", "As", "B", "B", "B", "B", "B", "As", "As", "As", "As", "Ti", "Ti", "As", "Ti", "Ti", "Ti", "Ti", "Al", "Al", "Al", "Al", "Al", "Al", "Al", "Al", "Ti", "Ti", "Ti", "Ti", "Al", "Al", "Al", "Al", "Al", "Al", "Al", "Al", "Ti", "Ti", "Ti", "Ti", "Al", "Al", "Al", "Al", "Al", "Al", "Al", "Al", "Ti", "Ti", "Ti", "Ti", "Al", "Al", "Al", "Al", "Al", "Al", "Al", "Al"], "cartesian_positions_angstrom": [[-3.422, 6.898, -13.735], [-5.12, 3.497, -13.727], [-0.054, 5.199, -13.68], [0.763, 2.666, -13.518], [-2.56, 4.344, -13.512], [2.469, 6.077, -13.496], [-1.745, 1.824, -13.614], [-0.865, 7.736, -13.469], [1.666, 4.365, -11.719], [-1.744, 6.088, -11.629], [-4.289, 5.189, -11.567], [-0.065, 0.938, -11.55], [-3.448, 2.65, -11.536], [-2.633, 8.598, -11.468], [0.715, 6.886, -11.096], [-0.751, 3.55, -11.082], [-2.862, 4.819, -9.504], [-5.116, 3.554, -9.378], [-4.936, 6.55, -9.305], [0.123, 5.229, -9.127], [-0.317, 1.757, -9.064], [0.016, 8.376, -8.958], [-3.28, 8.375, -8.967], [-1.562, 5.09, -7.895], [1.758, 5.104, -7.828], [-1.654, 8.407, -7.742], [-5.2, 5.078, -7.72], [-1.78, 1.711, -7.686], [-1.684, 3.428, -6.604], [-1.688, 6.731, -6.593], [1.686, 6.759, -6.57], [1.693, 3.386, -6.553], [-5.084, 3.38, -6.553], [-0.004, 6.744, -5.381], [-3.367, 3.424, -5.391], [-3.369, 6.756, -5.38], [-6.784, 3.37, -5.372], [-0.018, 3.399, -5.38], [-3.382, 1.696, -4.206], [-3.385, 5.082, -4.177], [-3.382, 8.453, -4.184], [-0.003, 1.694, -4.191], [-0.001, 5.076, -4.175], [1.692, 5.077, -2.992], [-1.692, 1.692, -2.992], [-1.692, 5.077, -2.992], [-1.692, 8.461, -2.992], [-5.077, 5.077, -2.992], [1.692, 6.769, -1.795], [-1.692, 3.384, -1.795], [-1.692, 6.769, -1.795], [-5.077, 3.384, -1.795], [1.692, 3.384, -1.795], [-3.384, 6.769, -0.598], [-6.769, 3.384, -0.598], [0.0, 3.384, -0.598], [0.0, 6.769, -0.598], [-3.384, 3.384, -0.598], [-3.384, 8.461, 0.598], [0.0, 1.692, 0.598], [0.0, 5.077, 0.598], [-3.384, 1.692, 0.598], [-3.384, 5.077, 0.598], [-1.692, 5.077, 1.795], [-1.692, 8.461, 1.795], [-5.077, 5.077, 1.795], [1.692, 5.077, 1.795], [-1.692, 1.692, 1.795], [-1.692, 6.769, 2.992], [-5.077, 3.384, 2.992], [-5.077, 6.769, 2.992], [1.692, 6.769, 2.992], [-1.692, 3.384, 2.992], [-0.001, 3.384, 4.184], [-0.001, 6.764, 4.183], [-3.388, 3.387, 4.187], [-3.384, 6.765, 4.182], [-3.379, 10.147, 4.191], [-0.004, 5.073, 5.382], [-3.388, 1.69, 5.371], [-3.388, 5.082, 5.386], [-3.382, 8.445, 5.383], [0.006, 1.693, 5.38], [-1.694, 1.677, 6.548], [1.691, 5.066, 6.567], [-1.684, 8.423, 6.579], [-1.702, 5.091, 6.583], [-5.074, 5.096, 6.595], [-5.094, 3.369, 7.739], [-1.698, 3.376, 7.732], [1.676, 6.764, 7.732], [-5.056, 6.792, 7.812], [-1.675, 6.751, 7.818], [-3.394, 3.206, 8.892], [-0.075, 0.025, 8.932], [0.047, 6.682, 8.988], [0.033, 3.413, 9.009], [-3.35, 6.9, 9.014], [-0.034, 1.676, 10.144], [-0.022, 8.265, 10.258], [-3.512, 8.572, 10.226], [0.128, 5.108, 10.317], [-4.887, 3.496, 10.509], [-1.812, 3.409, 10.468], [-3.387, 5.573, 10.58], [1.752, 4.234, 12.217], [-1.561, 5.721, 12.36], [0.029, 0.801, 12.614], [-3.313, 2.421, 12.658], [-2.447, 8.404, 12.735], [0.914, 6.7, 12.832], [-4.214, 4.944, 12.881], [-0.795, 3.283, 12.944], [-3.328, 6.71, 14.622], [0.073, 5.009, 14.649], [-5.028, 3.29, 14.755], [-1.639, 1.605, 14.765], [2.614, 5.835, 14.886], [-0.796, 7.537, 14.891], [0.917, 2.448, 14.892], [-2.495, 4.185, 14.924], [0.061, 0.761, 16.849], [-3.327, 2.46, 16.848], [1.76, 4.152, 16.808], [-1.636, 5.85, 16.826], [-4.172, 5.003, 16.84], [-0.781, 3.307, 16.839], [-2.483, 8.38, 16.833], [0.902, 6.687, 16.832], [0.912, 2.462, 18.778], [-2.479, 4.156, 18.777], [2.596, 5.836, 18.776], [-0.791, 7.532, 18.776], [-5.018, 3.304, 18.958], [-1.633, 1.611, 18.956], [-3.325, 6.688, 18.951], [0.059, 4.999, 18.949], [-4.17, 4.99, 20.892], [-0.79, 3.302, 20.894], [-2.478, 8.38, 20.894], [0.905, 6.691, 20.892], [0.06, 0.766, 21.069], [-3.326, 2.457, 21.076], [1.752, 4.148, 21.062], [-1.634, 5.839, 21.072], [2.598, 5.838, 23.002], [-0.791, 7.527, 23.024], [0.907, 2.459, 23.0], [-2.478, 4.152, 23.032], [-5.012, 3.298, 23.007], [-1.638, 1.614, 23.006], [-3.317, 6.676, 23.014], [0.048, 4.998, 23.015]]}}], "notes_on_the_results": {"notes": ["in cell 1 the two interfaces together are rich in the semiconductor's anions, as the search could choose among a face's endings and add atoms; a real contact with fewer to draw on could have another barrier", "the search could add or remove atoms at the chemical potentials given, as if from a reservoir, and the interface energy includes what that gained; had the two crystals been their only source, with pure elements left over, the same cells would give 2.04 J/m², or less if those elements reacted in turn"]}, "run_times": ["structure search with the learned potential PET-MAD (153 atoms): 773 s on 16 vCPUs (AMD EPYC).", "r²SCAN relaxation in our DFT code (153 atoms): 155 s on 16 vCPUs (AMD EPYC).", "r²SCAN single point in our DFT code (153 atoms): 764 s on 16 vCPUs (Intel Xeon)."]}